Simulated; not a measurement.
{"formula": "Mg6Ni5", "space_group": "Immm", "property": "relaxed structure and formation energy", "method": {"name": "r²SCAN", "program": "dft", "known_error": "On alloys and other crystals with few anions or none in our tests, it missed measured formation enthalpies by 0.05 eV per atom and volumes by 1.5% on average. Its competing phases and elements may have used any of our builds. Put on one zero, their energies agreed within 0.13 meV per atom in nine of ten, but about one magnetic run in fifty ended in another state."}, "notes": ["A learned potential took the relaxation's first steps, and DFT finished it. No distortion of lower symmetry was looked for, except any that an order of spins or orbitals brings, so the crystal may be unstable against one.", "The hull is built from a list of measured and predicted phases of these elements, in the same method. Most of those were relaxed by a learned potential and then loosely by DFT, which in a few left the potential's cell as it was.", "In our tests the cohesive energies of 22 transition metals missed by 0.4 eV per atom on average, and a compound carries its elements' errors in proportion.", "The states at the Fermi level are averaged over about 0.1 eV.", "A label such as Mg1 counts that element's sites, in the structure's order.", "The formation energy is relative to hcp Mg and ferromagnetic fcc Ni.", "Our list of phases has no other structure of this formula, so none was compared."], "values": {"formation_energy_eV_per_atom": -0.05, "energy_above_hull_meV_per_atom": 89, "cohesive_energy_eV_per_atom": 3.1, "band_gap_eV": 0.0, "states_at_fermi_level_per_eV_per_atom": 0.36, "unenhanced_sommerfeld_coefficient_mJ_per_K2_per_mol_of_atoms": 0.84, "density_g_per_cm3": 4.44, "volume_Å3_per_atom": 14.94, "magnetic_order": "none", "dimensions_of_bonding": 3, "is_polar": false, "nearest_neighbours_Å": {"Mg–Ni": 2.56}, "neighbours": {"Mg1": "6 Ni (2 at 2.59, 2 at 2.64 and 2 at 2.67 Å) and 6 Mg (1 at 2.87, 4 at 3.03 and 1 at 3.04 Å)", "Mg2": "7 Ni at 2.56 to 2.66 Å and 6 Mg at 2.90 to 3.08 Å", "Ni1": "8 Mg (4 at 2.61 and 4 at 2.64 Å) and 4 Ni at 3.01 Å [distorted cuboctahedron]", "Ni2": "8 Mg (2 at 2.59, 4 at 2.63 and 2 at 2.66 Å) and 6 Ni (2 at 2.96 and 4 at 3.01 Å)", "Ni3": "8 Mg (2 at 2.56, 4 at 2.60 and 2 at 2.67 Å) and 4 Ni (2 at 2.96 and 2 at 3.01 Å) [distorted anticuboctahedron]"}, "lowest_mixture_of_other_formulas": [{"formula": "Mg2Ni", "space_group": "P6_222", "share_of_atoms": 0.636, "formation_energy_eV_per_atom": -0.123, "structure_is_from": "the Materials Project"}, {"formula": "MgNi2", "space_group": "P6_3/mmc", "share_of_atoms": 0.364, "formation_energy_eV_per_atom": -0.167, "structure_is_from": "the Materials Project"}], "energy_above_that_mixture_meV_per_atom": 89}, "structure": {"cell": {"a": 4.305, "b": 5.912, "c": 12.91}, "sites": [["Mg", "4g", 0, 0.2574, 0], ["Mg", "8l", 0, 0.2457, 0.3352], ["Ni", "2b", 0, 0.5, 0.5], ["Ni", "4i", 0, 0, 0.1626], ["Ni", "4j", 0.5, 0, 0.3255]], "relaxed_in": "r²SCAN", "before_relaxation": {"source": "a calculated one from the Alexandria database", "space_group": "Immm", "cell": {"a": 4.336, "b": 5.994, "c": 13.007}, "sites": [["Mg", "4g", 0, 0.2583, 0], ["Mg", "8l", 0, 0.2452, 0.3356], ["Ni", "2b", 0, 0.5, 0.5], ["Ni", "4i", 0, 0, 0.1626], ["Ni", "4j", 0.5, 0, 0.3256]]}}, "notes_on_the_results": {"notes": ["No lower state came from starting with parallel or opposed spins. The first, coarse run had moments, which died in the relaxation."]}, "run_times": {"relaxation_and_ground_state": ["The learned potential PET-OMat, first guess at the structure, which DFT may not use (11 atoms): 9 s on 4 vCPUs (AMD EPYC).", "r²SCAN single point, 11 runs (11 atoms): from 16 s (192 k-points, light settings) to 48 s (192 k-points, spin-polarised, light settings) on 4 vCPUs (Intel Xeon), summing to 5.7 min.", "r²SCAN relaxation, 2 runs (11 atoms, 240 k-points, spin-polarised, 5 steps): 9 to 23 s each on 16 vCPUs.", "r²SCAN single point with band energies (11 atoms, 243 k-points, bands at 235 k-points): 13 s on 16 vCPUs (Intel Xeon).", "Together these used 35 vCPU-minutes."]}}